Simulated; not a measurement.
{"formula": "Rb2Cu2HfTe4", "space_group": "C222", "property": "effective masses", "method": {"name": "r²SCAN+rVV10 without spin–orbit coupling or phonons, as the bare bands' conductivity masses, averaged over each edge's carriers at 300 K", "program": "The DFT code and BoltzTraP2 26.3.1", "known_error": "In our tests against HSE06 with spin–orbit coupling, r²SCAN's mean masses were 8% off for the electrons of 12 semiconductors and 13% off for the holes of nine, which were mostly too light."}, "notes": ["A carrier's mass is the harmonic mean over directions.", "The distance to the next band is the least at one k-point, among the states within 0.1 eV of the edge.", "Spin–orbit coupling on its heavy atoms can change the masses markedly.", "Coordinates of k are in the reciprocal axes of the conventional cell.", "The remaining notes are on the crystal's structure and ground state.", "r²SCAN+rVV10 puts Cu's and Ag's filled d levels too high, so such a compound's gap is typically 0.6 to 1.1 eV too narrow, and can close."], "structure": {"cell": {"a": 6.155, "b": 14.748, "c": 6.151}, "sites": [["Rb", "4k", 0.25, 0.25, 0.2471], ["Cu", "2a", 0, 0, 0], ["Cu", "2c", 0.5, 0, 0.5], ["Hf", "2b", 0, 0.5, 0], ["Te", "8l", 0.2418, 0.1026, 0.7418]], "relaxed_in": "r²SCAN+rVV10", "starting_structure": "a calculated one, made by putting other elements into a structure from the Materials Project or the Crystallography Open Database and relaxing it with the learned potential PET-OMat"}, "values": {"electron_mass_mₑ": 0.55, "electron_masses_by_direction_mₑ": {"along a": 0.39, "along c": 0.48, "along b": 1.2}, "electron_density_of_states_mass_mₑ": 0.58, "effective_density_of_conduction_states_at_300_K_per_cm3": 1.1e+19, "conduction_bottom_at": "zone-boundary point k = (0, 1, 0)", "distance_to_the_next_conduction_band_eV": 0.41, "hole_mass_mₑ": 0.84, "hole_masses_by_direction_mₑ": {"along b": 0.48, "along a": 1.2, "along c": 1.5}, "hole_density_of_states_mass_mₑ": 0.89, "effective_density_of_valence_states_at_300_K_per_cm3": 2.1e+19, "valence_top_at": "zone-boundary point k = (0, 0, 0.5)", "distance_to_the_next_valence_band_eV": 0.46}, "ground_state": {"method": "r²SCAN+rVV10", "program": "dft", "energy_above_hull_meV_per_atom": 0, "magnetic_order": "none"}, "run_times": {"this_property": ["r²SCAN+rVV10 single point with band energies (9 atoms, 36 k-points, bands at 42 k-points): 18 s on 4 vCPUs (AMD EPYC).", "r²SCAN+rVV10 single point with band energies, 5 runs (9 atoms, 36 k-points): from 16 s (bands at 80 k-points) to 33 s (bands at 320 k-points) on 16 vCPUs (Intel Xeon), summing to 2.1 min.", "BoltzTraP2, band interpolation and Boltzmann transport (9 atoms, 5 bands, 548 irreducible k-points): 15 s on 4 vCPUs (AMD EPYC).", "Together these used 36 vCPU-minutes."]}}